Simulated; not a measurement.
{"formula": "Li2SrPbSb2", "space_group": "P-3m1", "property": "electric field gradients and quadrupole couplings", "method": {"name": "r²SCAN+rVV10", "program": "dft", "known_error": "In our tests on 74 crystals, 83 quadrupole couplings of various elements lay typically 10% from the measured ones, and within 25% four times in five, though small ones can be far off."}, "notes": ["The gradients are for atoms at rest. Vzz is the tensor's principal value of largest size. A coupling is the size of eQVzz/h, for the isotope's tabulated quadrupole moment Q (Stone, IAEA, INDC(NDS)-0833, 2021).", "Spin–orbit coupling is left out, which can move the gradients at and beside Pb and Sb. In our tests it moved some heavy elements' by next to nothing, and Bi's in Bi₂Se₃ by over half.", "We haven't compared a gradient at Pb with measurement, so the known error doesn't cover it.", "The remaining notes are on the crystal's structure and ground state.", "The ground state's two gaps alone don't show whether spin–orbit coupling has inverted the bands.", "Without spin–orbit coupling, the gap in r²SCAN+rVV10 of a compound of Pb, Bi or Po can be far wider than the real one, as it is in PbTe and Bi₂Te₃.", "With spin–orbit coupling a gap in r²SCAN+rVV10 is usually too narrow, unless the bands are inverted, so it needn't be nearer the real one than the gap without."], "structure": {"cell": {"a": 4.834, "c": 7.813}, "sites": [["Li", "2d", "1/3", "2/3", 0.3387], ["Sr", "1a", 0, 0, 0], ["Pb", "1b", 0, 0, 0.5], ["Sb", "2d", "1/3", "2/3", 0.7454]], "relaxed_in": "r²SCAN+rVV10", "starting_structure": "a calculated one from the Alexandria database"}, "values": {"sites": {"Li": {"Vzz_1e21_V_per_m2": 0.053, "asymmetry": 0.0, "isotope": "7Li", "quadrupole_coupling_size_MHz": 0.052, "highest_NQR_line_MHz": 0.026}, "Sr": {"Vzz_1e21_V_per_m2": 0.21, "asymmetry": 0.0, "isotope": "87Sr", "quadrupole_coupling_size_MHz": 1.58, "highest_NQR_line_MHz": 0.263}, "Pb": {"Vzz_1e21_V_per_m2": 1.48, "asymmetry": 0.0}, "Sb": {"Vzz_1e21_V_per_m2": 2.18, "asymmetry": 0.0, "Vzz_axis": "along c (towards a neighbouring Li)", "isotope": "121Sb", "quadrupole_coupling_size_MHz": 28.7, "highest_NQR_line_MHz": 8.6}}}, "ground_state": {"method": "r²SCAN+rVV10", "program": "dft", "energy_above_hull_meV_per_atom": 10, "magnetic_order": "none"}, "notes_on_the_results": {"notes": ["By Löwdin's projections, Sb's p orbital along the axis of Vzz holds 1.35 electrons, and the two across it 1.36 each on average. These counts move charge from anions to cations, so they compare only between sites with like neighbours, and to about 0.03 electron. In our tests an imbalance of under 0.2 electron followed the gradient poorly."]}, "run_times": {"this_property": ["r²SCAN+rVV10 single point with electric field gradients (6 atoms, 288 k-points): 17 s on 4 vCPUs (Intel Xeon).", "r²SCAN+rVV10 single point (6 atoms, 288 k-points): 18 s on 4 vCPUs (Intel Xeon).", "Together these used 2.3 vCPU-minutes."]}}